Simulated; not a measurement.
{"material": "amorphous SiO₂/largely crystalline HfO₂ with an oxide layer of 75% Nb and 25% Lu", "family": "dipole layers between amorphous silica and largely crystalline hafnia", "design": {"dopant": "Lu", "codopant": "Nb", "share": 75}, "added_cations_1e14_per_cm2": {"Lu": 1.81, "Nb": 5.44}, "method": "Learned potentials made this structure. NEP89 quenched the two films, and PET-MAD relaxed them, and then, with every mass set to 25 u, melted the middle of the stack at 5000 K, held it at 3200 K for 4.5 ps, cooled it to 1400 K in 9 ps and then to 100 K, and relaxed it. r²SCAN at 500 eV (PAW, Γ point, dipole correction) then relaxed it for up to 12 steps, towards 0.12 eV/Å. Atoms tagged 0 stayed where the potentials put them, and those tagged 2 moved as one body. The undoped stacks' and crystalline oxides' values were calculated beforehand in the DFT code, with the same PAW files. A threshold shift is the vacuum step of a blank, which is the same stack with a layer of HfO₂, less this stack's.", "check_against_measurements": "This method missed its check: for six elements, differences between mean shifts were 0.32 V off, where 0.25 was allowed and predicting no change gives 0.44. That supports a large change's direction, and not its size. The other quantities are unchecked. No measured shift was compared for Lu. No measured shift was compared for Nb.", "limits": "There is no silicon channel, gate metal or fixed charge, and the layer was put at the interface by hand. The potentials have no explicit long-range electrostatics. PET-MAD's energies favour large dipoles more than r²SCAN's do, so it probably exaggerates differences between layers. The slab's free faces can set its gap. The melt's height is fixed by an assumed volume for each oxide, which the added thickness mostly repeats.", "note": "This is one small glass. Its step scatters from glass to glass by 0.6 to 1.2 V, depending on the layer, so only the mean of many is a prediction. A state's shares are as the DFT code divides it among the atoms, and another division would give other shares.", "zero_of_the_shifts": "The blank only adds HfO₂ to HfO₂, which should shift nothing, yet its vacuum step lies 0.26 ± 0.05 V from that of the stack with no layer, for an unknown cause. So the zero of these shifts is unsure by about that much, and those from the blank were mostly more negative than the measured ones. This layer's mean shift is negative from the blank and positive from the stack with no layer, so the calculation doesn't show which way it moves a threshold.", "threshold_shift_of_all_cells_V": {"mean": -0.07, "standard_error": 0.066, "cells": 128, "mean_from_the_stack_with_no_layer": 0.194}, "r2SCAN": {"vacuum_step_hafnia_less_silica_eV": -1.463, "slab_gap_eV": 2.827, "highest_filled_state_shares": {"O": 0.95, "Si": 0.0, "Hf": 0.05, "Nb": 0.0, "Lu": 0.0}, "lowest_empty_state_shares": {"O": 0.32, "Si": 0.01, "Hf": 0.01, "Nb": 0.66, "Lu": 0.0}, "threshold_shift_V": 0.173, "largest_force_left_eV_per_angstrom": 0.098, "dopants": {"Lu": {"effective_coordination_number": 5.17, "oxygen_bond_angstrom": 2.173, "share_of_its_oxygens_on_Si": 0.36, "share_of_its_oxygens_on_Hf": 0.64}, "Nb": {"effective_coordination_number": 4.68, "oxygen_bond_angstrom": 1.918, "share_of_its_oxygens_on_Si": 0.3, "share_of_its_oxygens_on_Hf": 0.39}}, "Si_O_Si_bridges": 42, "oxygens_on_one_Si": 12, "O_O_bonds": 0}, "structure_from_the_learned_potentials": {"cell_angstrom": [10.5, 10.5, 30.0], "elements": "O Si O Si O O O Si Si Si Si O O O O O O O Si O O O O O O O O Si Si O O O Si Si Si Si O O O O O Si O Si Si O O Si O O O Si Si Si O O Si O O O O O O O O O O Si Si O O Si O O O Hf Hf O O O O Hf Hf O O Hf O O O Hf Hf O Hf O O O O O O Hf Hf Hf O Hf Hf O O O O O O O O O Hf Hf Hf O O O O Hf Hf O O O Hf O O Hf O Hf Hf O Hf O O O O Hf O O O O O O Nb Lu Nb O Nb Nb O O O Lu O O O O O Nb Nb O O O O O O O", "tags": "00011100100010000111001100100010110000110000111000011111110011111011111012211122112222122111112111222211121111111112222122222211112121212212222211111111111111111111111111", "positions_angstrom": [[5.39, 8.342, 5.937], [2.246, 3.444, 6.021], [2.34, 6.485, 8.005], [2.444, 8.624, 11.677], [9.179, 5.137, 10.821], [10.013, 7.89, 18.588], [1.194, 2.421, 5.303], [0.856, 8.887, 6.519], [8.037, 4.209, 10.126], [4.861, 2.137, 6.636], [2.404, 6.354, 6.376], [0.125, 1.775, 7.628], [9.785, 9.134, 10.293], [1.341, 10.381, 6.082], [5.27, 7.155, 8.253], [6.27, 3.005, 6.647], [5.158, 4.375, 8.496], [3.642, 3.464, 10.429], [2.51, 0.738, 13.182], [5.934, 9.237, 13.126], [3.773, 2.955, 5.728], [7.704, 4.504, 8.531], [8.244, 5.958, 19.352], [6.256, 6.948, 12.467], [3.962, 6.274, 6.007], [1.108, 8.76, 8.117], [2.509, 8.184, 10.129], [6.443, 4.4, 7.5], [5.823, 9.786, 6.551], [7.312, 9.922, 5.962], [7.61, 0.12, 10.523], [1.628, 7.661, 5.781], [5.965, 2.086, 16.978], [6.465, 3.627, 12.589], [0.986, 2.712, 8.608], [5.941, 8.342, 9.108], [6.418, 5.698, 6.508], [5.719, 9.681, 8.179], [2.631, 10.216, 11.925], [0.959, 8.248, 12.224], [4.353, 1.982, 8.187], [0.433, 1.247, 6.125], [5.031, 0.62, 6.077], [8.786, 10.09, 6.515], [10.006, 8.877, 11.875], [5.25, 8.541, 10.544], [3.656, 7.89, 12.472], [1.553, 7.498, 9.019], [9.752, 8.802, 6.252], [9.444, 0.815, 5.663], [1.853, 4.984, 5.686], [2.229, 3.037, 11.087], [0.221, 5.054, 10.361], [5.223, 8.136, 12.111], [9.789, 10.328, 12.577], [2.336, 2.251, 12.491], [7.246, 1.666, 10.798], [5.891, 2.132, 10.057], [0.121, 3.906, 9.256], [8.699, 10.322, 8.13], [7.548, 8.246, 9.32], [6.809, 4.423, 11.194], [4.953, 3.757, 12.987], [0.529, 6.541, 9.816], [1.589, 2.037, 9.955], [2.088, 3.343, 7.62], [1.358, 4.419, 11.364], [8.426, 9.604, 9.542], [4.748, 3.027, 9.348], [8.426, 2.617, 10.205], [7.027, 2.076, 12.36], [5.295, 6.881, 6.651], [7.425, 2.488, 16.4], [7.783, 0.571, 24.693], [7.455, 9.321, 22.879], [4.914, 5.818, 20.502], [7.119, 0.548, 19.154], [8.838, 7.678, 21.012], [10.224, 0.576, 24.642], [4.926, 9.327, 22.683], [10.381, 10.013, 16.213], [1.936, 4.412, 19.113], [1.093, 4.07, 23.168], [2.532, 4.069, 24.694], [4.973, 7.575, 24.641], [8.929, 5.821, 24.268], [8.504, 2.022, 19.337], [7.783, 4.07, 24.697], [2.206, 2.32, 22.88], [10.059, 2.522, 20.572], [9.312, 6.169, 17.526], [3.316, 2.935, 19.41], [4.668, 9.597, 17.441], [6.287, 0.854, 20.896], [2.533, 0.57, 24.694], [2.304, 5.367, 17.215], [6.064, 7.385, 20.951], [3.33, 0.384, 17.903], [7.455, 2.322, 22.881], [3.678, 5.82, 24.269], [3.678, 9.319, 24.268], [6.343, 4.072, 23.169], [4.623, 5.452, 15.692], [9.866, 5.904, 20.68], [10.308, 9.106, 20.52], [2.205, 9.321, 22.88], [6.132, 0.442, 17.078], [5.851, 9.271, 18.973], [7.315, 4.063, 13.969], [8.815, 4.092, 20.874], [3.408, 0.729, 20.794], [8.312, 9.586, 14.57], [0.912, 4.146, 21.008], [10.077, 4.425, 16.456], [4.726, 2.149, 20.622], [1.092, 0.571, 23.169], [8.929, 2.321, 24.27], [10.224, 4.076, 24.638], [10.178, 2.328, 22.684], [3.071, 5.768, 19.976], [7.784, 7.57, 24.694], [1.093, 7.571, 23.166], [8.928, 9.32, 24.269], [2.533, 7.569, 24.692], [10.177, 9.33, 22.682], [10.176, 5.83, 22.683], [7.428, 7.882, 19.553], [0.549, 0.624, 20.948], [8.473, 9.72, 19.627], [6.248, 6.269, 16.668], [2.205, 5.819, 22.88], [2.126, 0.991, 19.349], [6.342, 7.571, 23.168], [5.848, 4.03, 20.906], [6.342, 0.57, 23.168], [2.157, 6.524, 14.656], [7.456, 5.82, 22.882], [10.224, 7.576, 24.639], [2.508, 8.369, 16.96], [3.678, 2.32, 24.27], [4.928, 2.326, 22.686], [4.973, 4.075, 24.641], [4.974, 0.572, 24.64], [4.926, 5.829, 22.684], [4.751, 2.737, 16.281], [7.744, 4.875, 16.89], [9.823, 0.256, 14.438], [3.795, 3.015, 14.485], [0.73, 5.163, 15.058], [4.853, 7.806, 16.532], [7.414, 8.067, 13.647], [0.655, 8.718, 17.262], [5.948, 2.349, 18.652], [1.827, 3.782, 14.822], [0.825, 2.525, 18.978], [7.372, 3.992, 19.269], [9.796, 4.811, 14.003], [1.04, 9.768, 18.868], [5.718, 5.685, 18.639], [0.09, 7.076, 16.221], [7.612, 7.532, 17.524], [8.526, 3.677, 15.306], [3.21, 6.583, 16.161], [0.865, 7.497, 21.036], [9.364, 2.05, 14.715], [1.207, 0.411, 14.109], [0.139, 5.365, 18.853], [3.735, 0.942, 14.165], [7.299, 6.858, 15.008], [8.924, 7.854, 12.518]]}, "structure_after_r2SCAN": {"cell_angstrom": [10.5, 10.5, 30.0], "elements": "O Si O Si O O O Si Si Si Si O O O O O O O Si O O O O O O O O Si Si O O O Si Si Si Si O O O O O Si O Si Si O O Si O O O Si Si Si O O Si O O O O O O O O O O Si Si O O Si O O O Hf Hf O O O O Hf Hf O O Hf O O O Hf Hf O Hf O O O O O O Hf Hf Hf O Hf Hf O O O O O O O O O Hf Hf Hf O O O O Hf Hf O O O Hf O O Hf O Hf Hf O Hf O O O O Hf O O O O O O Nb Lu Nb O Nb Nb O O O Lu O O O O O Nb Nb O O O O O O O", "tags": "00011100100010000111001100100010110000110000111000011111110011111011111012211122112222122111112111222211121111111112222122222211112121212212222211111111111111111111111111", "positions_angstrom": [[5.39, 8.342, 5.937], [2.246, 3.444, 6.021], [2.34, 6.485, 8.005], [2.456, 8.648, 11.68], [9.187, 5.14, 10.818], [9.992, 8.008, 18.603], [1.194, 2.421, 5.303], [0.856, 8.887, 6.519], [8.042, 4.214, 10.129], [4.861, 2.137, 6.636], [2.404, 6.354, 6.376], [0.125, 1.775, 7.628], [9.795, 9.173, 10.294], [1.341, 10.381, 6.082], [5.27, 7.155, 8.253], [6.27, 3.005, 6.647], [5.158, 4.375, 8.496], [3.649, 3.458, 10.429], [2.52, 0.763, 13.191], [5.955, 9.259, 13.108], [3.773, 2.955, 5.728], [7.704, 4.504, 8.531], [8.229, 6.079, 19.365], [6.248, 6.95, 12.524], [3.962, 6.274, 6.007], [1.108, 8.76, 8.117], [2.505, 8.191, 10.134], [6.443, 4.4, 7.5], [5.823, 9.786, 6.551], [7.312, 9.922, 5.962], [7.606, 0.126, 10.525], [1.628, 7.661, 5.781], [5.887, 2.182, 17.011], [6.489, 3.64, 12.605], [0.986, 2.712, 8.608], [5.941, 8.342, 9.108], [6.418, 5.698, 6.508], [5.719, 9.681, 8.179], [2.674, 10.235, 11.942], [0.965, 8.3, 12.23], [4.353, 1.982, 8.187], [0.433, 1.247, 6.125], [5.031, 0.62, 6.077], [8.786, 10.09, 6.515], [10.017, 8.939, 11.878], [5.266, 8.523, 10.551], [3.661, 7.899, 12.476], [1.553, 7.498, 9.019], [9.752, 8.802, 6.252], [9.444, 0.815, 5.663], [1.853, 4.984, 5.686], [2.233, 3.045, 11.082], [0.226, 5.058, 10.357], [5.232, 8.144, 12.126], [9.796, 10.382, 12.587], [2.34, 2.27, 12.494], [7.249, 1.674, 10.801], [5.9, 2.144, 10.054], [0.121, 3.906, 9.256], [8.699, 10.322, 8.13], [7.551, 8.252, 9.32], [6.827, 4.433, 11.208], [4.977, 3.782, 13.004], [0.527, 6.546, 9.814], [1.589, 2.039, 9.957], [2.088, 3.343, 7.62], [1.366, 4.427, 11.354], [8.425, 9.614, 9.545], [4.752, 3.026, 9.345], [8.432, 2.623, 10.213], [7.025, 2.086, 12.362], [5.295, 6.881, 6.651], [7.336, 2.597, 16.41], [7.706, 0.716, 24.726], [7.378, 9.466, 22.912], [4.86, 5.966, 20.54], [7.048, 0.653, 19.186], [8.779, 7.801, 21.026], [10.147, 0.721, 24.675], [4.849, 9.472, 22.716], [10.396, 10.08, 16.22], [1.898, 4.526, 19.136], [1.016, 4.216, 23.201], [2.455, 4.215, 24.727], [4.896, 7.721, 24.674], [8.852, 5.966, 24.301], [8.435, 2.127, 19.395], [7.706, 4.216, 24.73], [2.129, 2.466, 22.913], [10.003, 2.649, 20.597], [9.299, 6.284, 17.546], [3.264, 3.043, 19.431], [4.615, 9.677, 17.455], [6.213, 0.97, 20.925], [2.456, 0.715, 24.727], [2.268, 5.438, 17.212], [6.011, 7.525, 21.0], [3.295, 0.466, 17.964], [7.378, 2.467, 22.914], [3.6, 5.965, 24.302], [3.601, 9.464, 24.301], [6.266, 4.218, 23.202], [4.63, 5.522, 15.737], [9.83, 6.036, 20.705], [10.234, 9.243, 20.548], [2.128, 9.466, 22.913], [6.072, 0.542, 17.116], [5.791, 9.359, 18.985], [7.345, 4.085, 13.972], [8.769, 4.224, 20.896], [3.344, 0.872, 20.844], [8.328, 9.642, 14.561], [0.863, 4.281, 21.036], [10.054, 4.5, 16.505], [4.67, 2.276, 20.658], [1.015, 0.716, 23.202], [8.852, 2.467, 24.303], [10.147, 4.221, 24.671], [10.101, 2.473, 22.717], [3.023, 5.888, 19.994], [7.707, 7.716, 24.726], [1.016, 7.716, 23.199], [8.851, 9.466, 24.302], [2.456, 7.715, 24.725], [10.1, 9.475, 22.715], [10.099, 5.975, 22.716], [7.36, 7.975, 19.572], [0.491, 0.765, 20.981], [8.403, 9.827, 19.643], [6.256, 6.396, 16.68], [2.128, 5.965, 22.912], [2.083, 1.123, 19.384], [6.265, 7.716, 23.201], [5.786, 4.179, 20.93], [6.265, 0.716, 23.2], [2.172, 6.605, 14.687], [7.378, 5.965, 22.915], [10.147, 7.721, 24.672], [2.531, 8.416, 17.076], [3.601, 2.465, 24.303], [4.851, 2.472, 22.718], [4.896, 4.22, 24.674], [4.897, 0.718, 24.673], [4.849, 5.975, 22.717], [4.641, 2.802, 16.337], [7.715, 4.963, 16.947], [9.823, 0.315, 14.46], [3.772, 3.078, 14.491], [0.734, 5.25, 15.121], [4.863, 7.925, 16.459], [7.437, 8.092, 13.641], [0.669, 8.815, 17.318], [5.891, 2.468, 18.678], [1.796, 3.855, 14.83], [0.766, 2.652, 19.004], [7.325, 4.12, 19.304], [9.777, 4.936, 14.081], [1.002, 9.89, 18.91], [5.706, 5.916, 18.688], [0.118, 7.168, 16.266], [7.608, 7.652, 17.533], [8.514, 3.743, 15.361], [3.221, 6.662, 16.183], [0.798, 7.645, 21.064], [9.354, 2.12, 14.787], [1.206, 0.436, 14.105], [0.124, 5.502, 18.88], [3.729, 0.986, 14.193], [7.369, 6.903, 15.034], [8.929, 7.906, 12.498]]}, "run_times": ["melt and quench of 2 cells with the learned potential PET-MAD, 64 runs (170 atoms): 2,197 to 5,024 s each on 4 vCPUs (AMD EPYC, Intel Xeon).", "r²SCAN relaxation, 128 runs (170 atoms): 110 to 1,292 s each on 16 vCPUs (AMD EPYC, Intel Xeon).", "HSE06 single point, 4 runs (170 atoms): 473 to 808 s each on 16 vCPUs (AMD EPYC, Intel Xeon)."]}